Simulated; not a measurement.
{"formula": "Ti2CS", "space_group": "P6_3/mmc", "property": "the thermal expansion, the Grüneisen parameter, and the volume and bulk modulus when warm", "method": {"name": "quasi-harmonic phonons, starting from the crystal as relaxed in r²SCAN", "program": "The DFT code; the learned potential PET-OMAD; the learned potential PET-MAD; the learned potential PET-OMat", "settings": {"functional": "r2SCAN", "axes": false}, "run_in": "r²SCAN", "by_quantity": ["bulk modulus: r²SCAN, Reuss's bound at 300 K", "Grüneisen parameter: r²SCAN, quasi-harmonic to first order, at 300 K", "heat capacity: r²SCAN, quasi-harmonic to first order, at constant pressure, with the electrons' part, if any, at 300 K", "linear thermal expansion: r²SCAN, quasi-harmonic to first order, at 300 K; a mean over directions", "mean linear thermal expansion: r²SCAN, quasi-harmonic to first order; a mean over directions"], "in_general": "Phonons at a few wavevectors are calculated with the crystal pulled and pushed, after relaxing it in the chosen functional. Grüneisen's relation gives the expansion, at the volume of 0 K. Further anharmonicity and magnetic disorder are left out. For 50 simple crystals at 300 K, PBEsol and r²SCAN were typically 5–10% off measurement, and one time in ten a quarter off (Adachi, 2009; Corruccini and Gniewek, 1961; others). The DFT code gives the forces and stresses. Our own scripts take the compliance and the phonons by finite differences, and sum over the modes. Learned potentials, on structures that they relaxed, usually guide the choice of wavevectors and swelling.", "caveats": ["Learned potentials only chose its wavevectors and screened its stability.", "This first-order formula was chosen here over the full quasi-harmonic one because it matched measured expansions better, and this crystal may have been among those compared."]}, "values": {"mean_linear_thermal_expansion_at_300_K_by_r²SCAN_in_10⁻⁶/K": 7.3, "mean_linear_thermal_expansion_from_300_to_1000_K_by_r²SCAN_in_10⁻⁶/K": 8.7, "mean_Grüneisen_parameter_at_300_K_by_r²SCAN": 1.54, "thermal_pressure_coefficient_at_300_K_by_r²SCAN_in_MPa/K": 3.99, "Reuss_bulk_modulus_at_300_K_by_r²SCAN_in_GPa": "180.7 (and 187.5 at 0 K without vibrations)", "heat_capacity_at_constant_pressure_at_300_K_by_r²SCAN_in_J/(K·mol_of_atoms)": 19.8, "volume_at_300_K_with_vibrations_by_r²SCAN_in_Å³_per_atom": "12.59 (and 12.46 without them)", "mean_linear_thermal_expansion_at_300_K_in_the_full_quasi-harmonic_approximation_by_r²SCAN_in_10⁻⁶/K": 7.5, "share_of_the_positive_part_of_the_expansion_at_300_K_that_modes_with_a_negative_Grüneisen_parameter_cancel_by_r²SCAN_in_%": 0}, "structure": {"cell": {"a": 3.203, "c": 11.222}, "sites": [["Ti", "4f", "1/3", "2/3", 0.599], ["C", "2a", 0, 0, 0], ["S", "2c", "1/3", "2/3", 0.25]], "relaxed_in": "r²SCAN", "starting_structure": "a measured one from the Crystallography Open Database"}, "notes_on_the_results": {"notes": ["Thermal expansion, quasi-harmonic to first order, in the DFT code with r²SCAN. The phonons are frozen waves at 2 special wavevectors, in supercells of up to 32 atoms, with the crystal pulled and pushed by up to 0.8%. The wavevectors were chosen by the learned potentials PET-OMAD and PET-MAD, which give 7.0 and 9.5 × 10⁻⁶/K for the mean coefficient, on structures that the potentials relaxed and DFT didn't. In our tests such a set typically missed a denser one's mean coefficient by 1%, and one time in ten by 4%.", "At 300 K the mean linear coefficient is 7.3 × 10⁻⁶/K. The mean coefficient is 2.3 at 100 K, 5.7 at 200 K, 8.1 at 400 K, 8.5 at 500 K, 9.0 at 700 K, 9.3 at 1000 K and 9.5 at 1300 K, and averages 8.7 from 300 to 1000 K. The modes and the stiffness are kept as at 0 K, so a real crystal's coefficient usually rises further when hot.", "At 300 K the coefficient is the mean Grüneisen parameter, 1.54, times the heat capacity, 2.60 J/(K cm³), over three times the bulk modulus, 182.9 GPa by Reuss's bound, all at the volume that zero-point motion gives at 0 K. The first two multiply to the thermal pressure coefficient, by which the pressure rises at fixed volume: 3.99 MPa/K. The full quasi-harmonic approximation, which lets the crystal soften as it swells and here, as a simplification, takes each frequency as a straight line in the strain, gives 7.5 × 10⁻⁶/K, which is no surer.", "The lowest third of the modes, at 221 cm⁻¹ on average and with 83% of their kinetic energy on Ti, have a Grüneisen parameter of 1.44, and add 2.6 × 10⁻⁶/K to the mean coefficient. For the middle third (315 cm⁻¹, 51% on Ti) those are 1.67 and 2.8, and for the highest (532 cm⁻¹, 71% on C) 1.47 and 1.8. In our test, a finer set of wavevectors typically moved such a parameter by under 0.1, but by up to 0.4, and a frequency by up to 6%. The electrons add 0.1 × 10⁻⁶/K to the mean coefficient. No mode at these wavevectors has a negative Grüneisen parameter.", "Zero-point motion changes the static crystal's volume by +0.69%, and warming to 300 K by a further +0.34%, which makes 12.59 Å³ per atom. That takes the bulk modulus from the static crystal's 187.5 GPa to 180.7. The heat capacity at 300 K is 19.6 J/(K·mol of atoms) at constant volume, and 19.8 at constant pressure. Of each, 0.2 is the electrons'.", "The calculated modes' frequencies follow, in cm⁻¹ at the volume of 0 K, with each one's Grüneisen parameter under an even pressure in brackets. At q = (1/4, 0, 1/2), which stands for 50.0% of the zone: 2 × 162 (1.38), 2 × 168 (1.12), 2 × 223 (1.51), 2 × 246 (1.59), 2 × 264 (1.32), 2 × 314 (1.80), 2 × 319 (1.79), 2 × 340 (1.89), 2 × 371 (1.77), 2 × 562 (1.16), 2 × 601 (1.44), 2 × 603 (1.44). At q = (1/4, 1/4, 1/2), which stands for 50.0% of the zone: 2 × 226 (1.42), 2 × 234 (1.47), 2 × 241 (1.76), 2 × 276 (1.33), 2 × 295 (1.15), 2 × 305 (1.63), 2 × 327 (2.07), 2 × 339 (1.77), 2 × 375 (1.69), 2 × 552 (1.21), 2 × 597 (1.43), 2 × 599 (1.45). Here q is in the reciprocal axes of the conventional cell.", "In DFT the crystal is stable at the wavevectors that were calculated, near the volume that zero-point motion gives it, and hasn't been tested elsewhere. The electrons are smeared by 0.25 eV, which can hide an instability that comes from states near the Fermi level. The crystal is stable throughout the zone in the learned potentials PET-OMAD, PET-MAD and PET-OMat, on structures that the potentials relaxed and DFT didn't. Left out are defects, melting and other changes of phase, and any anharmonicity beyond the modes' shift with strain."], "on_the_method": {"caveats": ["The wavevectors were chosen by the learned potentials PET-OMAD and PET-MAD, which give 7.0 and 9.5 × 10⁻⁶/K for the mean coefficient, on structures that the potentials relaxed and DFT didn't. In our tests such a set typically missed a denser one's mean coefficient by 1%, and one time in ten by 4%.", "For the middle third (315 cm⁻¹, 51% on Ti) those are 1.67 and 2.8, and for the highest (532 cm⁻¹, 71% on C) 1.47 and 1.8. In our test, a finer set of wavevectors typically moved such a parameter by under 0.1, but by up to 0.4, and a frequency by up to 6%."]}}, "run_times": {"this_calculation": ["The learned potential PET-OMAD, relaxation, and quasi-harmonic phonons in supercells (8-atom unit cell): 40 s on 4 vCPUs (Intel Xeon).", "The learned potential PET-MAD, relaxation, and quasi-harmonic phonons in supercells (8-atom unit cell): 49 s on 4 vCPUs (Intel Xeon).", "The learned potential PET-OMat, relaxation, and quasi-harmonic phonons in supercells (8-atom unit cell): 39 s on 4 vCPUs (Intel Xeon).", "r²SCAN single point, 10 runs (8 atoms, 1,125 k-points): 5 to 12 s each on 4 vCPUs, summing to 82 s.", "r²SCAN single point, 14 runs (32 atoms): from 25 s (72 k-points) to 81 s (84 k-points) on 16 vCPUs, summing to 10 min.", "Together these used 3.0 vCPU-hours."]}}